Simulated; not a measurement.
{"formula": "RbK2TiCl6", "space_group": "P1", "property": "effective masses", "method": {"name": "r²SCAN+U+rVV10 without spin–orbit coupling or phonons, as the bare bands' conductivity masses, averaged over each edge's carriers at 300 K", "program": "The DFT code and BoltzTraP2 26.3.1"}, "notes": ["A carrier's mass is the harmonic mean over directions.", "The distance to the next band is the least at one k-point, among the states within 0.1 eV of the edge.", "A density-of-states mass is that of one band with both spins which would hold as many carriers.", "The moments are held in their order, which a real crystal may have lost at 300 K. Another order, even of nearly the same energy, can halve or double a heavy mass.", "Values are capped at 50 mₑ. A heavier mass is only rough, and the interpolation's noise can make it far too light.", "These masses can depend strongly on the U, and with the same U two codes differed by a quarter in one of our tests. Real carriers in such a crystal may hop as small polarons, which are left out.", "Coordinates of k are in the reciprocal axes of the conventional cell.", "The remaining notes are on the crystal's structure and ground state.", "In our tests on five chlorides and bromides, the gap in r²SCAN with a U was up to 1.5 eV too narrow.", "r²SCAN+U+rVV10 can choose the wrong magnetic order, or give one to a crystal that really has none.", "A U can give moments to a compound with one d electron that really has none, as it does the metal SrVO₃, and VO₂, whose ions really pair.", "With a U, an order of the d orbitals can distort a crystal far more than it really does."], "caution": "Some of these results are doubtful; see the notes after them.", "values": {"electron_mass_mₑ": 24, "electron_masses_by_direction_mₑ": {"at 3° from c": 13, "at 4° from a": 29, "at 5° from the normal to the ac plane": "over 50"}, "electron_density_of_states_mass_mₑ": 11, "effective_density_of_conduction_states_at_300_K_per_cm3": 8.7e+20, "conduction_bottom_at": "Γ", "distance_to_the_next_conduction_band_of_its_spin_eV": 0.02, "distance_to_the_conduction_bottom_of_the_other_spin_eV": 0.63, "hole_mass_mₑ": 24, "hole_masses_by_direction_mₑ": {"at 16° from the normal to the ac plane": 14, "at 16° from [10−1]": 28, "at 2° from [101]": "over 50"}, "hole_density_of_states_mass_mₑ": 10, "effective_density_of_valence_states_at_300_K_per_cm3": 7.9e+20, "valence_top_at": "zone-boundary point k = (0, 0, 0.5)", "distance_to_the_next_valence_band_of_its_spin_eV": 1.76, "distance_to_the_valence_top_of_the_other_spin_eV": 1.8}, "structure": {"cell": {"a": 7.517, "b": 7.522, "c": 7.596, "alpha": 119.64, "beta": 90.18, "gamma": 119.6}, "sites": [["Rb", "1a", 0, 0, 0], ["K", "1a", 0.2108, 0.4253, 0.6373], ["K", "1a", 0.7233, 0.4474, 0.1697], ["Ti", "1a", 0.5074, 0.0147, 0.5235], ["Cl", "1a", 0.1859, 0.58, 0.308], ["Cl", "1a", 0.3135, 0.1465, 0.7582], ["Cl", "1a", 0.395, 0.117, 0.3051], ["Cl", "1a", 0.6081, 0.926, 0.7605], ["Cl", "1a", 0.7228, 0.9128, 0.3057], ["Cl", "1a", 0.8316, 0.4443, 0.7607]], "relaxed_in": "r²SCAN+U+rVV10 (U = 1.4 eV on Ti)", "starting_structure": "a calculated one from the Alexandria database"}, "ground_state": {"method": "r²SCAN+U+rVV10", "program": "dft", "energy_above_hull_meV_per_atom": 52, "magnetic_order": "ferromagnetic", "kind_of_order_is_decided_in_this_method": false}, "notes_on_the_results": {"notes": ["Electrons, whose edge lies at Γ: 13.0 mₑ at 3° from c, 29.4 at 4° from a and 62 at 5° from the normal to the ac plane, with a harmonic mean of 23.7. Their density-of-states mass, that of one band with both spins which would hold as many carriers as all their valleys do, is 10.6 mₑ. At the edge's own wavevector, the next band of its spin lies 0.06 eV higher. Among the states within 0.1 eV of the edge, that vertical distance falls to about 0.02 eV. The other spin's edge lies about 0.63 eV higher.", "Holes, whose edge lies at the zone-boundary point k = (0, 0, 0.5): 13.6 mₑ at 16° from the normal to the ac plane, 28.3 at 16° from [10−1] and 71 at 2° from [101], with a harmonic mean of 24.4. Their density-of-states mass, that of one band with both spins which would hold as many carriers as all their valleys do, is 9.98 mₑ. At the edge's own wavevector, the next band of its spin lies 1.87 eV lower. Among the states within 0.1 eV of the edge, that vertical distance falls to about 1.76 eV. The other spin's edge lies about 1.80 eV lower.", "HSE06 puts the conduction bottom at zone-boundary point k = (0, 0.5, 0), so the electrons' masses may differ from these.", "HSE06 puts the valence top at zone-boundary point k = (0, 0.5, 0), so the holes' masses may differ from these.", "The remaining notes are on the crystal's structure and ground state.", "The crystal's structure is within 0.1 Å of space group R3.", "The crystal's relaxation began in space group R3 with 10 atoms in the primitive cell, and didn't keep that symmetry.", "The magnetic order is undecided, since the lowest states are too close to rank with confidence. The spins lie 7.5 Å or more apart and hardly couple, so they would be paramagnetic at all but the lowest temperatures."], "on_the_method": {"known_error": "We have no test on magnets or on bands as narrow as its electrons' and holes', whose masses depend strongly on the functional and the U, and whose real carriers often hop as small polarons."}}, "run_times": {"this_property": ["r²SCAN+U+rVV10 single point with band energies, 4 runs (10 atoms, 144 k-points, spin-polarised): from 48 s (bands at 169 k-points) to 93 s (bands at 320 k-points) on 16 vCPUs (Intel Xeon), summing to 4.5 min.", "BoltzTraP2, band interpolation and Boltzmann transport (10 atoms, 3 bands, 241 irreducible k-points): 3 s on 4 vCPUs (AMD EPYC).", "Together these used 72 vCPU-minutes."]}}